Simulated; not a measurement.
{"formula": "Gd3N2S", "space_group": "P-3m1", "property": "relaxed structure and formation energy", "method": {"name": "r²SCAN", "program": "dft", "known_error": "On compounds other than oxides and halides in our tests, it missed measured formation enthalpies by 0.06 eV per atom and volumes by 1.6% on average. Its competing phases and elements may have used any of our builds. Put on one zero, their energies agreed within 0.13 meV per atom in nine of ten, but about one magnetic run in fifty ended in another state."}, "notes": ["A learned potential took the relaxation's first steps, and DFT finished it. No distortion of lower symmetry was looked for, except any that an order of spins or orbitals brings, so the crystal may be unstable against one.", "The hull is built from a list of measured and predicted phases of these elements, in the same method. Most of those were relaxed by a learned potential and then loosely by DFT, which in a few left the potential's cell as it was.", "The states at the Fermi level are averaged over about 0.1 eV.", "A label such as Gd1 counts that element's sites, in the structure's order.", "Our list of phases has no other structure of this formula, so none was compared.", "r²SCAN can choose the wrong magnetic order in a metal."], "caution": "Some of these results are doubtful; see the notes after them.", "structure": {"cell": {"a": 3.614, "c": 9.218}, "sites": [["Gd", "1a", 0, 0, 0], ["Gd", "2d", "1/3", "2/3", 0.2965], ["N", "2d", "1/3", "2/3", 0.8402], ["S", "1b", 0, 0, 0.5]], "relaxed_in": "r²SCAN", "before_relaxation": {"source": "a calculated one from the Open Quantum Materials Database", "space_group": "P-3m1", "cell": {"a": 3.605, "c": 9.212}, "sites": [["Gd", "1a", 0, 0, 0], ["Gd", "2d", "1/3", "2/3", 0.2957], ["N", "2d", "1/3", "2/3", 0.8396], ["S", "1b", 0, 0, 0.5]]}}, "values": {"formation_energy_eV_per_atom": -1.949, "energy_above_hull_meV_per_atom": 0, "cohesive_energy_eV_per_atom": 6.05, "band_gap_eV": 0.0, "states_at_fermi_level_per_eV_per_atom": 0.19, "unenhanced_sommerfeld_coefficient_mJ_per_K2_per_mol_of_atoms": 0.46, "density_g_per_cm3": 8.47, "volume_Å3_per_atom": 17.38, "magnetic_order": "ferrimagnetic", "kind_of_order_is_decided_in_this_method": false, "net_moment_μB_per_formula_unit": 7.11, "dimensions_of_bonding": 3, "is_polar": false, "nearest_neighbours_Å": {"Gd–N": 2.44, "Gd–S": 2.81}, "neighbours": {"Gd1": "6 N at 2.55 Å and 12 Gd (6 at 3.44 and 6 at 3.61 Å) [GdN₆ octahedron]", "Gd2": "3 N at 2.44 Å, 3 S at 2.81 Å and 9 Gd (3 at 3.44 and 6 at 3.61 Å) [GdN₃S₃ octahedron, angles 80 to 96°]", "N": "6 Gd (3 at 2.44 and 3 at 2.55 Å)", "S": "6 Gd at 2.81 Å"}, "lowest_mixture_of_other_formulas": [{"formula": "GdN", "space_group": "Fm-3m", "share_of_atoms": 0.667, "formation_energy_eV_per_atom": -1.779, "structure_is_from": "the Materials Project"}, {"formula": "GdS", "space_group": "Fm-3m", "share_of_atoms": 0.333, "formation_energy_eV_per_atom": -2.271, "structure_is_from": "the Materials Project"}], "energy_above_that_mixture_meV_per_atom": -6}, "notes_on_the_results": {"notes": ["Through its 6 N, Gd1 shares edges with 12 Gd, and corners with 6 Gd (Gd–N–Gd 176°). Through its 3 N and 3 S, Gd2 shares edges with 12 Gd, and corners with 6 Gd (Gd–N/S–Gd 176 to 180°).", "The formation energy is relative to ferromagnetic hcp Gd, N₂ molecules and orthorhombic S₈.", "The relaxed crystal is itself among the listed phases, one from OQMD.", "The magnetic order is undecided, since the lowest states are too close to rank with confidence."]}, "run_times": {"relaxation_and_ground_state": ["The learned potential PET-OMat, first guess at the structure, which DFT may not use (6 atoms): 8 s on 4 vCPUs (AMD EPYC).", "r²SCAN single point, 10 runs (spin-polarised): from 6 s (6 atoms, 144 k-points) to 36 s (6 atoms, 400 k-points, light settings) on 4 vCPUs, summing to 2.9 min.", "r²SCAN single point, 5 runs (12 atoms, spin-polarised): from 7 s to 9 s (both of those: 200 k-points, light settings) on 16 vCPUs (AMD EPYC), summing to 38 s.", "r²SCAN relaxation, 2 runs (6 atoms, spin-polarised): 33 s (400 k-points, 5 steps) and 48 s (432 k-points, 6 steps) on 4 vCPUs.", "r²SCAN single point with band energies (6 atoms, 900 k-points, bands at 202 k-points, spin-polarised): 12 s on 16 vCPUs (AMD EPYC).", "Together these used 31 vCPU-minutes."]}}